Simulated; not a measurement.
{"formula": "BaTe2O6", "space_group": "Cmcm", "property": "point defect", "of": {"defect": "interstitial H"}, "method": {"name": "r²SCAN supercell at one k-point, searched from several starting structures in PBEsol, corrected for its size, and set against HSE06's band edges", "program": "VASP 6.6.1, with our DFT code for the band edges and the permittivity, and pydefect 0.10.1 for the correction", "known_error": "This sort of defect wasn't checked systematically, but donors' levels deeper than 0.1 eV were 0.4 eV from measured ones on average, and anion vacancies' 0.6 eV; formation energies were 0.5 eV off for Schottky and Frenkel pairs, nearly all in halides, and a like calculation of neutral oxygen vacancies was 0.8 eV off."}, "notes": ["Charges from +1 to −1 were calculated, in a supercell of 72 atoms whose images lie 10.2 Å apart. There, at one mean-value k-point, away from Γ, VASP relaxed eleven defect structures with PBEsol, and then, with r²SCAN, the best at each charge that the defect held. A relaxation stops, often at its first step in the second functional, once it is predicted to gain under 4 meV more in the first or 8 meV in the second, and that gain is counted. One that runs out of steps may have up to 50 meV left. The size correction (after Kumagai and Oba) uses a static permittivity of 10 to 38 by axis.", "Only its likeliest places were calculated, so a lower one may have been missed. Only the nearest neighbours are listed, so longer bonds may be left out. HSE06 often makes so wide a gap too narrow, by a few tenths of an eV or, in the widest, by over 2 eV, so levels may lie further from one edge or both than is given, and one just inside the true gap may be missed. The edges' error also passes into the formation energies of charged states, and of those with a shallow or localised carrier.", "The remaining notes are on the crystal's structure and ground state.", "The gap in r²SCAN is typically 20 to 30% too narrow, by our tests."], "caution": "Some of these results are doubtful; see the notes after them.", "values": {"host_band_gap_eV": 3.33, "stable_charges": [1, -1], "further_charges_may_be_stable": true, "transition_levels": [{"charges": "+1/-1", "above_valence_band_eV": 2.43, "below_conduction_band_eV": 0.9}], "formation_energy_with_fermi_level_at_valence_band_top_eV": {"+1": -1.64, "-1": 3.22}, "formation_energy_with_fermi_level_in_mid_gap_eV": 0.02, "growth_for_these_energies": {"favours_the_defect": "most", "chemical_potentials_from_elements_at_0_K_eV": {"H": -0.95}, "in_equilibrium_with": ["solid H₂O from the Materials Project", "solid BaTe₃O₇ from the Materials Project", "solid Ba₃Te₄O₁₁ from the Materials Project"]}}, "structure": {"cell": {"a": 5.598, "b": 12.87, "c": 7.363}, "sites": [["Ba", "4c", 0, 0.2796, 0.25], ["Te", "4a", 0, 0, 0], ["Te", "4c", 0, 0.5852, 0.25], ["O", "4c", 0, 0.7272, 0.25], ["O", "4c", 0, 0.953, 0.25], ["O", "16h", 0.2362, 0.1051, 0.0449]], "relaxed_in": "r²SCAN", "starting_structure": "a calculated one from the Materials Project"}, "ground_state": {"method": "r²SCAN", "program": "our DFT code", "energy_above_hull_meV_per_atom": 0, "magnetic_order": "none"}, "notes_on_the_results": {"notes": ["Aligned by the mean electrostatic potential, HSE06's valence-band top lies 0.57 eV below r²SCAN's, and its conduction-band bottom 0.30 eV above r²SCAN's, whose gap is 2.46 eV with the supercell's settings. These values leave out spin–orbit coupling, which hardly changes the ground state's gap. Unless it is said below, a deep level stays put while those edges move, so its depth changes by that edge's shift.", "The level (+1/−1) is where those two charges cross, but the charge 0 may be stable between them, since the search for a trapped electron found only one that has at most a quarter of its orbital on any one atom, and whose depth this method can't give. Such a carrier can still be a small polaron that one atom shares with its neighbours. By r²SCAN or r²SCAN+rVV10, with the self-interaction taken out, most that we examined had over two thirds of their orbital on seven atoms. The charge of −1 may not be stable at all, since the state at a charge of 0 may lie lower.", "At a charge of +1, it has 1 O at 0.98 Å. At a charge of −1, it has 1 O at 0.99 Å, and 2 O atoms have moved 0.7 to 0.8 Å off their sites.", "From H₂ gas at 1000 K and 1 bar, whatever else that would form, H⁺ costs −1.89 eV with the Fermi level at the valence-band top.", "In r²SCAN the lowest state at a charge of −1 came from the proton's own structure, and lies 2.07 eV below the best from the other starting structures. From +1 to that state the H stays bonded to O, and one Te–O bond lengthens from 1.95 to 2.68 Å.", "These further numbers aren't settled. A state at a charge of 0 isn't counted, since a carrier might trap itself more deeply. If it is counted, then by r²SCAN's own states, at +1, 0 and −1, (+1/0) lies 1.83 eV inside the conduction band. A carrier in a wide orbital is counted from its band edge there, and moves with it from r²SCAN to HSE06. The energy of an electron in a wide orbital depends on the cell. At its one k-point, the perfect crystal's lowest empty level lies 0.27 eV above the conduction-band bottom. At a charge of 0 the search for a trapped electron found one that is bound by 0.70 eV, but only 24% of it lies on its leading atom. The distortion that traps the electron costs 1.20 eV, so that its light would peak at 1.44 eV.", "H is bonded at −1 as it is at +1, so it isn't a hydride there, and the two electrons are on the host.", "H₂ and O₂ are taken as no richer than at 1000 K and 1 bar, and all else is at 0 K. Steam and hydrogen's other gaseous compounds are counted only as solids at 0 K, so in a crystal that hydrogen reduces easily the true formation energy is higher. With the Fermi level less than 1.64 eV above the valence-band top, or less than 0.11 eV below the conduction-band bottom, its energy is below zero, so it would form until it had pushed the Fermi level back."]}, "run_times": {"this_property": ["Our DFT code, r²SCAN single point (18 atoms, 45 k-points): 13 s on 4 vCPUs (AMD EPYC).", "Our DFT code, HSE06 single point with band energies (18 atoms, 45 k-points, bands at 2 k-points): 80 s on 16 vCPUs (AMD EPYC).", "Our DFT code, r²SCAN single point with band energies (18 atoms, 96 k-points, bands at 4 k-points): 17 s on 4 vCPUs (AMD EPYC).", "Our DFT code, r²SCAN DFPT Γ-point phonons, permittivity and Born charges with their ground state (18 atoms, 72 k-points, further k-points of its own for the field's response): 59 s on 16 vCPUs (AMD EPYC).", "pydefect, finite-size charge corrections, 18 runs: 2 to 3 s each on 4 vCPUs, summing to 44 s.", "Its runs, timed or not, include those on the perfect crystal, and any on an element, but not those behind its hull of competing phases."]}}